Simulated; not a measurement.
{"series": "Wet etching by HF, with 1 further water molecule: Si–OSi(OH)₃, with OH or F on the centre", "what_changes": "the number of F groups on the centre", "about": "These values are gathered from the members' own records, and the series may have further members that aren't given here. A pair of members is compared in the methods that have both. The methods disagree on it if two put it in opposite orders, each by more than any stated margin, and it's otherwise too close to tell if one is within that margin. Signs are counted likewise. A percentage is null where the mean size is within the margin. Agreement between methods doesn't show that they're right.", "quantities": [{"quantity": "the free-energy barrier at 25 °C, in kJ/mol, as the largest rise from the separate reactants, their complex or an intermediate", "methods_and_checks": ["Each cluster is a free molecule, whose name gives the bond that breaks after a dash, or as atoms 1 and 2 of its SMILES, and one step's rate isn't a film's etch rate. The functionals' values are def2-TZVPD single points by PySCF 2.15.1, in SMD water unless another continuum is named, on B3LYP-D4's structures, which a learned potential proposed, and with B3LYP-D4's vibrations. Any CCSD(T) is Psi4 1.11's DLPNO, with MP2's correction to the basis limit and ωB97M-V's solvation. The separate reactants are the cluster alone, and the etchant with its waters, each at 1 mol/L but for water, which is pure. Every method's barrier is along the path whose top is the lowest found by ωB97M-V, though it may start from a minimum beside that path, and every method's highest free energy is on that same path, which needn't be the lowest by the other methods. These calculations missed their check against measurements. ωB97M-V's barriers are 13 kJ/mol (17%) off on average for molecules in water, and order 49 of 53 clearly different pairs rightly, but its differences are about as far off as the measured ones are large. Against films' etch rates it's 27 kJ/mol (30%) off for Si, Ge and their compounds, and 44 (54%) too low for metals' oxides. It orders only 24 of 35 clear pairs of films rightly, and wrongly makes nitride faster than silica in dilute HF, and Ge slower than Si in H₂O₂."], "members": [{"member": "Si(OH)₃–OSi(OH)₃", "note": "Associative.", "ωB97M-V": 65.9, "PBE0-D3(BJ)": 67.9, "r²SCAN-D4": 57.6, "LC-ωPBE-D3(BJ)": 70.1, "CCSD(T)": 77.7, "ωB97M-V in C-PCM": 72.6}, {"member": "Si(OH)₂F–OSi(OH)₃", "note": "Associative.", "ωB97M-V": 54.9, "PBE0-D3(BJ)": 56.2, "r²SCAN-D4": 45.5, "LC-ωPBE-D3(BJ)": 58.4, "CCSD(T)": 63.0, "ωB97M-V in C-PCM": 61.1}, {"member": "SiF₃–OSi(OH)₃", "note": "Associative. Its record lists a doubt.", "ωB97M-V": 36.9, "PBE0-D3(BJ)": 40.6, "r²SCAN-D4": 33.8, "LC-ωPBE-D3(BJ)": 43.5, "CCSD(T)": 43.2, "ωB97M-V in C-PCM": 42.4}], "agreement": {"margin": 4.0, "all methods": {"on_each_member's_sign": {"agree": 3, "disagree": 0}, "on_each_pair's_order": {"agree": 3, "disagree": 0}}, "PBE0-D3(BJ) against ωB97M-V": {"on_each_member's_sign": {"agree": 3, "disagree": 0}, "on_each_pair's_order": {"agree": 3, "disagree": 0}, "mean_difference": 2.33, "mean_absolute_difference_as_percent_of_the_mean_size": 4.4, "mean_absolute_difference_in_changes_between_members_as_percent_of_their_mean_size": 8.3}, "r²SCAN-D4 against ωB97M-V": {"on_each_member's_sign": {"agree": 3, "disagree": 0}, "on_each_pair's_order": {"agree": 3, "disagree": 0}, "mean_difference": -6.93, "mean_absolute_difference_as_percent_of_the_mean_size": 13.2, "mean_absolute_difference_in_changes_between_members_as_percent_of_their_mean_size": 21.7}, "LC-ωPBE-D3(BJ) against ωB97M-V": {"on_each_member's_sign": {"agree": 3, "disagree": 0}, "on_each_pair's_order": {"agree": 3, "disagree": 0}, "mean_difference": 4.77, "mean_absolute_difference_as_percent_of_the_mean_size": 9.1, "mean_absolute_difference_in_changes_between_members_as_percent_of_their_mean_size": 10.7}, "CCSD(T) against ωB97M-V": {"on_each_member's_sign": {"agree": 3, "disagree": 0}, "on_each_pair's_order": {"agree": 3, "disagree": 0}, "mean_difference": 8.73, "mean_absolute_difference_as_percent_of_the_mean_size": 16.6, "mean_absolute_difference_in_changes_between_members_as_percent_of_their_mean_size": 19.0}, "ωB97M-V in C-PCM against ωB97M-V": {"on_each_member's_sign": {"agree": 3, "disagree": 0}, "on_each_pair's_order": {"agree": 3, "disagree": 0}, "mean_difference": 6.13, "mean_absolute_difference_as_percent_of_the_mean_size": 11.7, "mean_absolute_difference_in_changes_between_members_as_percent_of_their_mean_size": 4.1}}}, {"quantity": "the path's highest free energy above the separate reactants at 25 °C, in kJ/mol", "methods_and_checks": ["Each cluster is a free molecule, whose name gives the bond that breaks after a dash, or as atoms 1 and 2 of its SMILES, and one step's rate isn't a film's etch rate. The functionals' values are def2-TZVPD single points by PySCF 2.15.1, in SMD water unless another continuum is named, on B3LYP-D4's structures, which a learned potential proposed, and with B3LYP-D4's vibrations. Any CCSD(T) is Psi4 1.11's DLPNO, with MP2's correction to the basis limit and ωB97M-V's solvation. The separate reactants are the cluster alone, and the etchant with its waters, each at 1 mol/L but for water, which is pure. Every method's barrier is along the path whose top is the lowest found by ωB97M-V, though it may start from a minimum beside that path, and every method's highest free energy is on that same path, which needn't be the lowest by the other methods. These calculations missed their check against measurements. ωB97M-V's barriers are 13 kJ/mol (17%) off on average for molecules in water, and order 49 of 53 clearly different pairs rightly, but its differences are about as far off as the measured ones are large. Against films' etch rates it's 27 kJ/mol (30%) off for Si, Ge and their compounds, and 44 (54%) too low for metals' oxides. It orders only 24 of 35 clear pairs of films rightly, and wrongly makes nitride faster than silica in dilute HF, and Ge slower than Si in H₂O₂."], "members": [{"member": "Si(OH)₃–OSi(OH)₃", "ωB97M-V": 65.9, "PBE0-D3(BJ)": 67.9, "r²SCAN-D4": 57.6, "LC-ωPBE-D3(BJ)": 70.1, "CCSD(T)": 77.7, "ωB97M-V in C-PCM": 72.6}, {"member": "Si(OH)₂F–OSi(OH)₃", "ωB97M-V": 54.9, "PBE0-D3(BJ)": 56.2, "r²SCAN-D4": 45.5, "LC-ωPBE-D3(BJ)": 58.4, "CCSD(T)": 63.0, "ωB97M-V in C-PCM": 61.1}, {"member": "SiF₃–OSi(OH)₃", "ωB97M-V": 36.9, "PBE0-D3(BJ)": 40.6, "r²SCAN-D4": 33.8, "LC-ωPBE-D3(BJ)": 43.5, "CCSD(T)": 43.2, "ωB97M-V in C-PCM": 42.4}], "agreement": {"margin": 4.0, "all methods": {"on_each_member's_sign": {"agree": 3, "disagree": 0}, "on_each_pair's_order": {"agree": 3, "disagree": 0}}, "PBE0-D3(BJ) against ωB97M-V": {"on_each_member's_sign": {"agree": 3, "disagree": 0}, "on_each_pair's_order": {"agree": 3, "disagree": 0}, "mean_difference": 2.33, "mean_absolute_difference_as_percent_of_the_mean_size": 4.4, "mean_absolute_difference_in_changes_between_members_as_percent_of_their_mean_size": 8.3}, "r²SCAN-D4 against ωB97M-V": {"on_each_member's_sign": {"agree": 3, "disagree": 0}, "on_each_pair's_order": {"agree": 3, "disagree": 0}, "mean_difference": -6.93, "mean_absolute_difference_as_percent_of_the_mean_size": 13.2, "mean_absolute_difference_in_changes_between_members_as_percent_of_their_mean_size": 21.7}, "LC-ωPBE-D3(BJ) against ωB97M-V": {"on_each_member's_sign": {"agree": 3, "disagree": 0}, "on_each_pair's_order": {"agree": 3, "disagree": 0}, "mean_difference": 4.77, "mean_absolute_difference_as_percent_of_the_mean_size": 9.1, "mean_absolute_difference_in_changes_between_members_as_percent_of_their_mean_size": 10.7}, "CCSD(T) against ωB97M-V": {"on_each_member's_sign": {"agree": 3, "disagree": 0}, "on_each_pair's_order": {"agree": 3, "disagree": 0}, "mean_difference": 8.73, "mean_absolute_difference_as_percent_of_the_mean_size": 16.6, "mean_absolute_difference_in_changes_between_members_as_percent_of_their_mean_size": 19.0}, "ωB97M-V in C-PCM against ωB97M-V": {"on_each_member's_sign": {"agree": 3, "disagree": 0}, "on_each_pair's_order": {"agree": 3, "disagree": 0}, "mean_difference": 6.13, "mean_absolute_difference_as_percent_of_the_mean_size": 11.7, "mean_absolute_difference_in_changes_between_members_as_percent_of_their_mean_size": 4.1}}}, {"quantity": "the free energy of the whole reaction with the neutral reagent, between separate molecules with no explicit water at 25 °C, in kJ/mol", "methods_and_checks": ["Each cluster is a free molecule, whose name gives the bond that breaks after a dash, or as atoms 1 and 2 of its SMILES, and one step's rate isn't a film's etch rate. The functionals' values are def2-TZVPD single points by PySCF 2.15.1, in SMD water unless another continuum is named, on B3LYP-D4's structures, which a learned potential proposed, and with B3LYP-D4's vibrations. Any CCSD(T) is Psi4 1.11's DLPNO, with MP2's correction to the basis limit and ωB97M-V's solvation. The separate reactants are the cluster alone, and the etchant with its waters, each at 1 mol/L but for water, which is pure.", "Against eight measured equilibria, ωB97M-V's net reactions are 28 kJ/mol (109%) too favourable for the four in which HF replaces a borate's OH, and 6 (47%) off on average for the rest.", "Against the NBS tables (Wagman et al., J. Phys. Chem. Ref. Data 11, Suppl. 2, 1982), ωB97M-V in SMD hydrates a lone HF 14 kJ/mol (43%) too weakly, and a water 4 kJ/mol (16%) too strongly, which by itself makes the side with HF too high."], "members": [{"member": "Si(OH)₃–OSi(OH)₃", "ωB97M-V": -34.1, "PBE0-D3(BJ)": -32.7, "r²SCAN-D4": -37.0, "LC-ωPBE-D3(BJ)": -31.2, "CCSD(T)": -33.4, "ωB97M-V in C-PCM": -30.8}, {"member": "Si(OH)₂F–OSi(OH)₃", "ωB97M-V": -26.9, "PBE0-D3(BJ)": -25.4, "r²SCAN-D4": -29.9, "LC-ωPBE-D3(BJ)": -23.7, "CCSD(T)": -26.3, "ωB97M-V in C-PCM": -23.3}, {"member": "SiF₃–OSi(OH)₃", "ωB97M-V": -12.5, "PBE0-D3(BJ)": -11.0, "r²SCAN-D4": -15.7, "LC-ωPBE-D3(BJ)": -8.5, "CCSD(T)": -12.9, "ωB97M-V in C-PCM": -8.7}], "agreement": {"margin": 4.0, "all methods": {"on_each_member's_sign": {"agree": 3, "disagree": 0}, "on_each_pair's_order": {"agree": 3, "disagree": 0}}, "PBE0-D3(BJ) against ωB97M-V": {"on_each_member's_sign": {"agree": 3, "disagree": 0}, "on_each_pair's_order": {"agree": 3, "disagree": 0}, "mean_difference": 1.47, "mean_absolute_difference_as_percent_of_the_mean_size": 6.0, "mean_absolute_difference_in_changes_between_members_as_percent_of_their_mean_size": 0.5}, "r²SCAN-D4 against ωB97M-V": {"on_each_member's_sign": {"agree": 3, "disagree": 0}, "on_each_pair's_order": {"agree": 3, "disagree": 0}, "mean_difference": -3.03, "mean_absolute_difference_as_percent_of_the_mean_size": 12.4, "mean_absolute_difference_in_changes_between_members_as_percent_of_their_mean_size": 1.4}, "LC-ωPBE-D3(BJ) against ωB97M-V": {"on_each_member's_sign": {"agree": 3, "disagree": 0}, "on_each_pair's_order": {"agree": 3, "disagree": 0}, "mean_difference": 3.37, "mean_absolute_difference_as_percent_of_the_mean_size": 13.7, "mean_absolute_difference_in_changes_between_members_as_percent_of_their_mean_size": 5.1}, "CCSD(T) against ωB97M-V": {"on_each_member's_sign": {"agree": 3, "disagree": 0}, "on_each_pair's_order": {"agree": 3, "disagree": 0}, "mean_difference": 0.3, "mean_absolute_difference_as_percent_of_the_mean_size": 2.3, "mean_absolute_difference_in_changes_between_members_as_percent_of_their_mean_size": 5.1}, "ωB97M-V in C-PCM against ωB97M-V": {"on_each_member's_sign": {"agree": 3, "disagree": 0}, "on_each_pair's_order": {"agree": 3, "disagree": 0}, "mean_difference": 3.57, "mean_absolute_difference_as_percent_of_the_mean_size": 14.6, "mean_absolute_difference_in_changes_between_members_as_percent_of_their_mean_size": 2.3}}}]}